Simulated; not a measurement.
{"formula": "Ce5AmN6", "space_group": "C2/m", "property": "altermagnetism and spin splitting", "method": {"name": "r²SCAN", "program": "dft", "known_error": "Its classing of a given order agreed with a second analysis for all 137 antiferromagnets in our tests, so it is as sure as the calculated order and structure."}, "notes": ["These values belong to the calculated collinear order, which may well not be the real one, and another order would have others.", "The values leave out spin–orbit coupling.", "The remaining notes are on the crystal's structure and ground state.", "Nearly all the compounds of Am from which the hull is built are copies of like elements' compounds, so a missing competing phase is likelier than usual.", "r²SCAN leaves the 4f electron of trivalent Ce at the Fermi level, which can make an insulator a metal. A partly filled 4f shell has several states in r²SCAN, and a calculation can end in one that is up to 0.1 eV per atom above the lowest.", "A partly filled 5f shell has several states in r²SCAN, and a calculation can end in one that is up to 0.1 eV per atom above the lowest, with another gap and another ranking of the magnetic orders. In our tests, r²SCAN's volumes for metals with moments on americium ran from 4 to 15% too large. In our tests against measurement, r²SCAN bound trivalent americium too weakly, by about 0.8 eV for each Am atom, and tetravalent by 0.4. So it can make americium divalent where it really isn't.", "The moments on americium are the spins alone, without the orbital moment. In trivalent americium, the usual kind, the orbital moment cancels the spin, so americium may really have no moment.", "DFT can miss strong correlation in the 5f bands of americium, so the real states at the Fermi level may be quite different.", "r²SCAN can give a metal moments that are too large, or that the real one lacks, and can choose the wrong order."], "caution": "The crystal's structure or ground state is in some doubt; see the notes after the results.", "values": {"is_altermagnet": false, "largest_spin_moment_within_a_sphere_μB": 5.81}, "structure": {"cell": {"a": 6.199, "b": 10.735, "c": 6.212, "beta": 109.42}, "sites": [["Ce", "2a", 0, 0, 0], ["Ce", "4g", 0, 0.334, 0], ["Ce", "4h", 0, 0.1669, 0.5], ["Am", "2d", 0, 0.5, 0.5], ["N", "4i", 0.2434, 0, 0.7523], ["N", "8j", 0.2547, 0.3298, 0.7534]], "relaxed_in": "r²SCAN", "starting_structure": "a guess, made by putting other elements into another crystal's structure, with its cell estimated from like compounds, by learned potentials and a fit to DFT's volumes"}, "ground_state": {"method": "r²SCAN", "program": "dft", "energy_above_hull_meV_per_atom": 2, "magnetic_order": "antiferromagnetic"}, "notes_on_the_results": {"notes": ["In the calculated order, Am spins are opposed in 1/4 of the Am–Am pairs at 6.20 Å and in all at 7.17 Å. In the calculated order, Ce spins are parallel out to 3.58 Å, and opposed in 2/5 of the Ce3–Ce3 pairs at 6.20 Å and in 4/7 at 7.16 Å. That leaves out the Ce atoms with smaller moments. An element's sites are numbered as they come in the structure. The real crystal's pattern can be another.", "It isn't an altermagnet, since a translation takes one spin's atoms to the other's, which makes the two spins' bands the same at every k-point. None of the orders that were searched is one.", "The remaining notes are on the crystal's structure and ground state.", "In its magnetic order, a distortion shifts atoms by up to 0.01 Å, which is averaged out in the structure that is given."]}}